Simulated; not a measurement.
{"formula": "LiTlNpF6", "space_group": "P-31c", "property": "Mössbauer parameters", "of": {"nucleus": "237Np"}, "method": {"name": "r²SCAN", "program": "dft", "known_error": "In our tests its isomer shifts missed 6 measured ones by 6 mm/s on average, of a range of 92."}, "notes": ["The parameters are for atoms at rest. They are calculated with harder PAW data than usual. Velocities are for the γ ray of 59.54 keV. They are calculated without the U, on the structure and in the magnetic order that r²SCAN+U gave. The coupling is eQVzz, for the ground level's tabulated quadrupole moment Q of +3886 mb (Stone, IAEA, INDC(NDS)-0833, 2021).", "The isomer shift is against NpAl₂, from the density at the nucleus by a straight line that is fitted to the measured shifts of 6 sites. So few sites, of which only one is in a metal, make the known error itself unsure. The one of Np(VI) was missed by 16 mm/s when it was left out of the fit. We haven't compared this nucleus's calculated couplings with measured ones.", "Spin–orbit coupling is left out, which can move the gradients at and beside Tl and Np. In our tests it moved some heavy elements' by next to nothing, and Bi's in Bi₂Se₃ by over half.", "The gradients are those of the magnetic state, whose order, uneven filling of the orbitals or slight distortion can give a site a gradient or an asymmetry that the structure's symmetry forbids.", "The remaining notes are on the crystal's structure and ground state.", "The ground state's moments on neptunium are the spins alone, without the orbital moments that spin–orbit coupling brings. The real moments on neptunium, and their order, may be quite different, or they may vanish.", "With spin–orbit coupling a gap in r²SCAN+U is usually too narrow, so it needn't be nearer the real one than the gap without.", "r²SCAN+U can choose the wrong magnetic order, or give one to a crystal that really has none."], "caution": "The crystal's structure or ground state is in some doubt; see the notes after the results.", "values": {"sites": {"Np": {"isomer_shift_mm_per_s": -7, "quadrupole_coupling_mm_per_s": null}}}, "structure": {"cell": {"a": 5.615, "c": 12.063}, "sites": [["Li", "2c", "1/3", "2/3", 0.25], ["Tl", "2b", 0, 0, 0], ["Np", "2d", "2/3", "1/3", 0.25], ["F", "12i", 0.0154, 0.3803, 0.1542]], "relaxed_in": "r²SCAN+U (U = 1 eV on Np)", "starting_structure": "a calculated one from the Alexandria database"}, "ground_state": {"method": "r²SCAN+U", "program": "dft", "energy_above_hull_meV_per_atom": 86, "magnetic_order": "ferromagnetic", "kind_of_order_is_decided_in_this_method": false}, "notes_on_the_results": {"notes": ["At Np the calculation gives a quadrupole coupling eQVzz of +50.66 mm/s, from Vzz = +25.9 along c and η = 0, with Vzz in 10²¹ V/m².", "No quadrupole coupling is given as a value, since the f shell may be partly filled, and this calculation can't be relied on for which of its orbitals are filled.", "No hyperfine field is given, since at Np it usually comes mostly from the 5f electrons' orbital moment, which needs spin–orbit coupling.", "The remaining notes are on the crystal's structure and ground state.", "The magnetic order is undecided, since the lowest states are too close to rank with confidence.", "The electrons with a U may settle in several states, and this is the lowest that a search found in this cell."]}, "run_times": {"this_property": ["r²SCAN single point (18 atoms, 32 k-points, spin-polarised): 51 s on 4 vCPUs (Intel Xeon).", "r²SCAN single point (18 atoms, 147 k-points, spin-polarised): 23 s on 16 vCPUs (Intel Xeon).", "r²SCAN single point with electric field gradients (18 atoms, 147 k-points, spin-polarised, 800 eV cutoff): 61 s on 16 vCPUs (Intel Xeon).", "Together these used 26 vCPU-minutes."]}}